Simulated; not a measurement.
{"material": "AlN with Be on 4.17% of the cation sites and Si on 4.17% of the cation sites, stress-free", "wanted": "its permittivity, stiffness and piezoelectric constants", "series": ["AlN with 2 X on cation sites and 2 Si on cation sites, in a cell of 48 formula units, stress-free: the element X changes", "AlN with 2 Be on cation sites and 2 X on cation sites, in a cell of 48 formula units, stress-free: the element X changes", "AlN with n Be on cation sites and n Si on cation sites, in a cell of 48 formula units, stress-free: the number n changes"], "method": "Plane-wave PAW DFT in our DFT code, at 0 K, in a neutral periodic cell of 48 formula units, Al44Be2Si2N48, with a smooth cutoff centred at 570 eV (510 in HSE06). Structures were searched with the learned potential PET-MAD, and relaxed on the forces of r²SCAN+rVV10. The cations are in one fixed quasi-random arrangement. The cell's a and c are relaxed, and it keeps its hexagonal shape. Values in r²SCAN, PBEsol, LDA and HSE06 are each relaxed again in that functional, on its own lattice. Gaps are between the last filled and the first empty level on four k-points that include Γ, after a search for lower electronic states. Optical permittivities and Born charges are by perturbation theory, on k-points that our DFT code refines. The ions' harmonic response, the stiffness and the Berry phases are by finite differences on the k-point (¼, ¼, ¼), and in HSE06 on those four points.", "definitions": "Permittivities are relative and at fixed strain, stiffnesses are at fixed field, and piezoelectric constants are the proper ones. All are those of one domain, with no part from moving walls, hopping defects or a change of phase. Axis 3 is c, from a cation to the anion that it bonds along c, and the tensors are averaged about it. d33f = e33/C33 and e31f = e31 − e33·C13/C33 are a clamped film's, kt² = e33²/(e33² + ε₀·ε33·C33), and the sound speed is the longitudinal one at open circuit. The effective polar frequency is that at which one vibration with all the Born charges' strength would give the ions' part of the permittivity. The shifts are means along axis 3, for a field or a strain along it, and linearity is tested only there. Coordinations are Hoppe's effective ones.", "known_errors": ["Mean errors of r²SCAN+rVV10 against measurements at room temperature, with marks that were set beforehand: undoped wurtzites' stiffness, 5% on 15 values (mark 10%); undoped wurtzites' piezoelectric constants, 17% on 6 values (mark 20%); undoped wurtzites' static permittivity, 8% on 5 values (mark 15%); AlScN's stiffness, 5% on 14 values (mark 10%) and 8% on 6 changes with doping (mark 50%); AlScN's piezoelectric constants e, 10% on 11 values (mark 20%) and 22% on 2 changes with doping (mark 50%); AlScN's piezoelectric constants d, 13% on 7 values (mark 30%); d33 in wurtzite alloys other than AlScN, 57% on 4 values (mark 30%), which misses; their gain in d33, 37% on 6 changes with doping (mark 50%); AlN alloys' coupling, 36% on 7 values (mark 30%) and 65% on 2 changes with doping (mark 50%), which misses; AlN alloys' sound speed, 6% on 5 values (mark 7%) and 20% on 3 changes with doping (mark 50%); AlN alloys' static permittivity, 19% on 8 values (mark 20%); wurtzites' optical permittivity, 12% on 11 values (mark 10%) and 37% on 5 changes with doping (mark 50%), which misses.", "For AlN and its alloys alone, the sizes were off by these amounts: static permittivity −35 to +15% (9 values); constants e −13 to +24% (14 values); constants d −22 to +28% (9 values); coupling −4 to +94% (7 values); stiffness −16 to +14% (19 values); optical permittivity −6 to −3% (3 values).", "Most alloys' measured values are films' or resonators', and laboratories differ by up to about half, so that error may not all be the method's. Strained films, GaN's piezoelectric constants and hosts other than AlN, GaN and ZnO weren't checked against measurements.", "Against denser k-meshes, in three alloys, the semilocal permittivities, stiffnesses and e33 moved by 0.2% at most, and the shears' e by under 2%.", "In 8 polar cells VASP, along our DFT code's patterns of shifts, differed on average by 12.6% in the ions' part of ε33, 1.2% in e33 and 0.3% in C33.", "In 12 nitride alloys, the standard deviation between two or three quasi-random arrangements was 0 to 8% in e33, 1 to 12% in d33f and 0 to 5% in ε33."], "phases": {"wurtzite": {"static_permittivity_33": {"r²SCAN+rVV10": 9.35, "r²SCAN": 9.38, "PBEsol": 9.99, "LDA": 9.72, "HSE06": 9.35}, "static_permittivity_11": {"r²SCAN+rVV10": 7.94, "r²SCAN": 7.97, "PBEsol": 8.43, "LDA": 8.23, "HSE06": 7.91}, "optical_permittivity_33": {"r²SCAN+rVV10": 4.4, "r²SCAN": 4.39, "PBEsol": 4.79, "LDA": 4.69, "HSE06": 4.33}, "optical_permittivity_11": {"r²SCAN+rVV10": 4.21, "r²SCAN": 4.19, "PBEsol": 4.56, "LDA": 4.47, "HSE06": 4.15}, "e33_C_per_m2": {"r²SCAN+rVV10": 1.46, "r²SCAN": 1.42, "PBEsol": 1.55, "LDA": 1.61, "HSE06": 1.49}, "e31_C_per_m2": {"r²SCAN+rVV10": -0.57, "r²SCAN": -0.54, "PBEsol": -0.61, "LDA": -0.64, "HSE06": -0.57}, "e15_C_per_m2": {"r²SCAN+rVV10": -0.28, "r²SCAN": -0.26, "PBEsol": -0.31, "LDA": -0.33, "HSE06": -0.29}, "d33_pm_per_V": {"r²SCAN+rVV10": 4.9, "r²SCAN": 4.7, "PBEsol": 5.8, "LDA": 5.7, "HSE06": 5.0}, "d31_pm_per_V": {"r²SCAN+rVV10": -2.0, "r²SCAN": -1.9, "PBEsol": -2.4, "LDA": -2.4, "HSE06": -2.0}, "d15_pm_per_V": {"r²SCAN+rVV10": -2.3, "r²SCAN": -2.1, "PBEsol": -2.8, "LDA": -2.9, "HSE06": -2.3}, "d33f_pm_per_V": {"r²SCAN+rVV10": 3.79, "r²SCAN": 3.67, "PBEsol": 4.35, "LDA": 4.32, "HSE06": 3.89}, "e31f_C_per_m2": {"r²SCAN+rVV10": -0.97, "r²SCAN": -0.93, "PBEsol": -1.07, "LDA": -1.12, "HSE06": -0.99}, "thickness_coupling_kt2_percent": {"r²SCAN+rVV10": 6.3, "r²SCAN": 5.9, "PBEsol": 7.1, "LDA": 7.5, "HSE06": 6.5}, "C33_GPa": {"r²SCAN+rVV10": 387, "r²SCAN": 386, "PBEsol": 356, "LDA": 373, "HSE06": 383}, "C11_GPa": {"r²SCAN+rVV10": 410, "r²SCAN": 408, "PBEsol": 380, "LDA": 398, "HSE06": 408}, "C12_GPa": {"r²SCAN+rVV10": 139, "r²SCAN": 137, "PBEsol": 135, "LDA": 143, "HSE06": 140}, "C13_GPa": {"r²SCAN+rVV10": 106, "r²SCAN": 104, "PBEsol": 106, "LDA": 112, "HSE06": 109}, "C44_GPa": {"r²SCAN+rVV10": 124, "r²SCAN": 124, "PBEsol": 112, "LDA": 117, "HSE06": 124}, "sound_speed_along_c_km_per_s": {"r²SCAN+rVV10": 11.22, "r²SCAN": 11.21, "PBEsol": 10.86, "LDA": 11.0, "HSE06": 11.18}, "gap_eV": {"r²SCAN+rVV10": 4.77, "r²SCAN": 4.78, "PBEsol": 4.01, "LDA": 4.3, "HSE06": 5.52}, "lattice_constants_A": {"r²SCAN+rVV10": [3.087, 4.948], "r²SCAN": [3.091, 4.955], "PBEsol": [3.096, 4.958], "LDA": [3.072, 4.92], "HSE06": [3.088, 4.943]}, "what_explains_them_in_r²SCAN+rVV10": {"c_over_a": 1.603, "mean_u": 0.3814, "least_and_most_buckling_of_a_column_A": [0.56, 0.65], "volume_per_cation_site_A3": 20.42, "density_g_per_cm3": 3.276, "by_element": {"Al": {"coordination": 4.0, "bond_A": 1.885, "bader_charge_e": 2.5, "born_charge_11_33_e": [2.53, 2.69], "shift_against_N_pm_per_MV_per_cm": 0.21, "shift_against_N_pm_per_percent_of_strain": 0.95}, "Be": {"coordination": 3.9, "bond_A": 1.822, "bader_charge_e": 1.73, "born_charge_11_33_e": [1.8, 1.88], "shift_against_N_pm_per_MV_per_cm": 0.27, "shift_against_N_pm_per_percent_of_strain": -0.03}, "Si": {"coordination": 4.0, "bond_A": 1.772, "bader_charge_e": 3.15, "born_charge_11_33_e": [3.04, 3.2], "shift_against_N_pm_per_MV_per_cm": 0.16, "shift_against_N_pm_per_percent_of_strain": 0.6}, "N": {"coordination": 4.0, "bond_A": 1.876, "bader_charge_e": -2.5, "born_charge_11_33_e": [-2.52, -2.68]}}, "effective_polar_frequency_11_33_per_cm": [674, 620], "ions'_part_of_the_permittivity_33": {"linear": 4.95, "between fields of ±1 MV/cm": 4.95}, "with_the_ions_clamped": {"e33_C_per_m2": -0.44, "C33_GPa": 482}, "ions'_part_of_e33_C_per_m2": {"linear": 1.91, "between strains of ±0.5%": 1.91}}}}, "changes": {"from": "AlN, stress-free", "the wurtzite phase's static permittivity along c": {"r²SCAN+rVV10": 0.2, "r²SCAN": 0.21, "PBEsol": 0.2, "LDA": 0.19, "HSE06": 0.2, "methods_agree_on_the_sign": "yes"}, "the wurtzite phase's e33, in C/m²": {"r²SCAN+rVV10": -0.05, "r²SCAN": -0.04, "PBEsol": -0.04, "LDA": -0.03, "HSE06": -0.04, "methods_agree_on_the_sign": "yes"}, "the wurtzite phase's d33 with its plane clamped, in pm/V": {"r²SCAN+rVV10": -0.13, "r²SCAN": -0.14, "PBEsol": -0.13, "LDA": -0.11, "HSE06": -0.13, "methods_agree_on_the_sign": "yes"}, "the wurtzite phase's thickness coupling kt², in %": {"r²SCAN+rVV10": -0.5, "r²SCAN": -0.5, "PBEsol": -0.5, "LDA": -0.4, "HSE06": -0.6, "methods_agree_on_the_sign": "yes"}, "the wurtzite phase's C33, in GPa": {"r²SCAN+rVV10": 3, "r²SCAN": 2, "PBEsol": 2, "LDA": 2, "HSE06": 2, "methods_agree_on_the_sign": "yes"}}, "r²SCAN+rVV10_structure_of_the_wurtzite_phase": {"cell_A": [[9.261, 0.0, 0.0], [0.0, 10.694, 0.0], [0.0, 0.0, 9.896]], "fractional_positions": {"Al": "0.0009 0.9993 0.9995; 0.1681 0.2495 0.9992; 0.9998 0.1665 0.2497; 0.1689 0.4159 0.2490; 0.0044 0.0000 0.5001; 0.1711 0.2451 0.5008; 0.0001 0.1665 0.7502; 0.1690 0.4154 0.7482; 0.0008 0.4995 0.9994; 0.1675 0.7510 0.9988; 0.0011 0.6660 0.2510; 0.1696 0.9183 0.2550; 0.0004 0.5010 0.5022; 0.1675 0.7526 0.5016; 0.9998 0.6668 0.7504; 0.1700 0.9185 0.7460; 0.3335 0.0003 0.9977; 0.4993 0.2523 0.9953; 0.3349 0.1644 0.2537; 0.4969 0.4174 0.2486; 0.4959 0.2480 0.5052; 0.3360 0.1671 0.7465; 0.3358 0.4984 0.9955; 0.5008 0.7500 0.9975; 0.3329 0.6636 0.2495; 0.4988 0.9191 0.2550; 0.4977 0.7532 0.4999; 0.3352 0.6646 0.7482; 0.4975 0.9185 0.7458; 0.6655 0.0004 0.9993; 0.8328 0.2499 0.9995; 0.6654 0.1679 0.2501; 0.8341 0.4175 0.2506; 0.6617 0.0012 0.5006; 0.8331 0.2496 0.5012; 0.6640 0.1700 0.7497; 0.8296 0.4169 0.7499; 0.6636 0.4999 0.9942; 0.8315 0.7495 0.9984; 0.8314 0.9184 0.2518; 0.6637 0.4985 0.5045; 0.8341 0.7518 0.4998; 0.6644 0.6636 0.7495; 0.8322 0.9173 0.7494", "Be": "0.3335 0.0004 0.5043; 0.5045 0.4134 0.7512", "Si": "0.3346 0.4986 0.5050; 0.6659 0.6663 0.2515", "N": "0.9997 0.9980 0.1915; 0.1676 0.2496 0.1916; 0.0005 0.1683 0.4403; 0.1769 0.4209 0.4442; 0.9994 0.9997 0.6911; 0.1662 0.2498 0.6904; 0.0001 0.1666 0.9419; 0.1673 0.4170 0.9392; 0.0012 0.4998 0.1920; 0.1680 0.7502 0.1918; 0.0004 0.6672 0.4409; 0.1726 0.9176 0.4439; 0.9998 0.4997 0.6918; 0.1674 0.7487 0.6915; 0.9993 0.6671 0.9428; 0.1668 0.9164 0.9390; 0.3345 0.9987 0.1882; 0.5002 0.2524 0.1896; 0.3346 0.1615 0.4428; 0.4898 0.4214 0.4417; 0.3339 0.0013 0.6861; 0.5003 0.2571 0.6935; 0.3334 0.1666 0.9395; 0.5001 0.4175 0.9347; 0.3331 0.5001 0.1875; 0.5086 0.7449 0.1949; 0.3336 0.6558 0.4435; 0.4946 0.9175 0.4429; 0.3361 0.4983 0.6815; 0.5006 0.7493 0.6888; 0.3340 0.6663 0.9400; 0.5001 0.9155 0.9397; 0.6656 0.0002 0.1912; 0.8324 0.2517 0.1910; 0.6652 0.1693 0.4409; 0.8325 0.4179 0.4410; 0.6664 0.0016 0.6913; 0.8338 0.2503 0.6915; 0.6667 0.1667 0.9412; 0.8329 0.4175 0.9424; 0.6656 0.5097 0.1937; 0.8232 0.7448 0.1946; 0.6656 0.6662 0.4307; 0.8325 0.9179 0.4414; 0.6615 0.4981 0.6919; 0.8314 0.7489 0.6898; 0.6664 0.6669 0.9401; 0.8330 0.9158 0.9420"}}, "run_times": ["one phase's search with PET-MAD, and its r²SCAN+rVV10 relaxations in our DFT code, 2 runs (96 atoms): 123 to 162 s each on 8 vCPUs (Intel Xeon).", "r²SCAN+rVV10 relaxations and responses to fields and strains, for 1 phase, in our DFT code (96 atoms): 403 s on 16 vCPUs (AMD EPYC).", "the phases relaxed again in r²SCAN, in our DFT code, with steps from PET-MAD (96 atoms): 57 s on 8 vCPUs (Intel Xeon).", "r²SCAN relaxations and responses to fields and strains, for 1 phase, in our DFT code (96 atoms): 522 s on 16 vCPUs (Intel Xeon).", "the phases relaxed again in PBEsol, in our DFT code, with steps from PET-MAD (96 atoms): 45 s on 8 vCPUs (Intel Xeon).", "PBEsol relaxations and responses to fields and strains, for 1 phase, in our DFT code (96 atoms): 306 s on 16 vCPUs (Intel Xeon).", "the phases relaxed again in LDA, in our DFT code, with steps from PET-MAD (96 atoms): 32 s on 8 vCPUs (Intel Xeon).", "LDA relaxations and responses to fields and strains, for 1 phase, in our DFT code (96 atoms): 843 s on 16 vCPUs (Intel Xeon).", "HSE06 relaxations and responses to fields and strains, for 1 phase, in our DFT code (96 atoms): 3,649 s on 16 vCPUs (Intel Xeon)."]}